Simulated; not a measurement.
{"material": "amorphous Si₀.₆Ca₀.₄O₁.₆ on GaN", "family": "amorphous insulators on GaN and silicon carbide", "design": {"channel": "GaN", "host": "Si", "guest": "Ca", "share": 0.4, "nitrogen": 0}, "what": "one cell of amorphous Si₀.₆Ca₀.₄O₁.₆", "formula": "Ca18O72Si27", "method": "Quenched from the melt with the learned potential PET-MAD, which also gave the vibrations, and relaxed with its cell in r²SCAN (our DFT code). The gap with vibrations is from one snapshot, so its difference from the gap at rest is noisy. A gap is at Γ. It passes over one filled level for every 20 anions, and up to as many empty ones that are spread over fewer than ten atoms. The optical permittivity is from r²SCAN in VASP.", "check_against_measurements": {"summary": "Barriers for holes were compared with 18 photoemission values from three groups, mostly of simple oxides on GaN. A change of insulator within one group's values was 0.63 eV off, against 1.03 eV for predicting no change, but among the metal oxides alone it was hardly better than predicting no change. Barriers for electrons failed the same check (1.6 eV off, no better than no change), and oxynitrides, the interface's own dipole and the other properties are unchecked.", "properties": {"barrier for holes": {"bar": "missed, with an error in a change of 0.63 eV, where 0.5 was allowed and predicting no change gives 1.03", "least_change_taken_as_resolved": "0.65 eV"}}, "failed": {"barrier for electrons": "an error in a change of 1.63 eV, against a bar of 0.50 and 1.60 for predicting no change"}}, "known_limit": "Against 12 measured cases on GaN and SiC, ten of this method's conduction edges were within about 0.8 eV, as often high as low. MgO's was about 3 eV too low, and that of an oxide of Al and Ti 1.5 eV too high. So a change in the barrier for electrons between insulators was no better than predicting none.", "caveats": ["By our own rule, a cell is partly crystallised if its cations' strongest Bragg peak is over half a perfect crystal's. Glassy ones have 0.15 to 0.4 of it, and some lie between.", "The hybrid's gaps of these glasses can miss those of real films by about 2 eV either way. Silica's is 9.9 eV against a measured 8.9 (Afanas'ev and Stesmans, 2000), and MgO's barriers on GaN are 2.3 eV for holes and 0.1 for electrons, against a measured 1.2 and 2.8 (Supardan and colleagues, 2019)."], "quench_ps": 14.4, "partly_crystallised": false, "density_g_cm3": 2.563, "optical_permittivity_zz": 2.446, "gap_ev": {"r2scan": 4.835, "hse06": 5.913, "dielectric_dependent_pbe0": 8.206, "dielectric_dependent_pbe0_with_vibrations": 7.79}, "cations": {"Ca": {"anions_around": 5.833, "median_bond_angstrom": 2.382}, "Si": {"anions_around": 4.0, "median_bond_angstrom": 1.626}}, "largest_force_left_ev_angstrom": 0.039, "structure_from_learned_potential": {"lattice_angstrom": [[11.919, 0.0, 0.0], [0.0, 11.919, 0.0], [0.0, 0.0, 11.919]], "sites_fractional": [["O", 0.2842, 0.9917, 0.6162], ["O", 0.8139, 0.2436, 0.687], ["O", 0.3409, 0.7194, 0.9641], ["O", 0.3187, 0.3053, 0.8419], ["Si", 0.1166, 0.3276, 0.587], ["Si", 0.047, 0.6532, 0.4846], ["Ca", 0.9043, 0.6388, 0.2621], ["Si", 0.5374, 0.5496, 0.3805], ["O", 0.2434, 0.3516, 0.5346], ["O", 0.9822, 0.9802, 0.5784], ["O", 0.1086, 0.1924, 0.5985], ["Si", 0.5106, 0.1316, 0.0319], ["Si", 0.2336, 0.9408, 0.7351], ["O", 0.7182, 0.8671, 0.86], ["Ca", 0.2873, 0.1884, 0.6987], ["Si", 0.6951, 0.2661, 0.9583], ["Ca", 0.9221, 0.3849, 0.7881], ["O", 0.0162, 0.3707, 0.5047], ["O", 0.1216, 0.8643, 0.711], ["Ca", 0.2782, 0.0349, 0.9933], ["O", 0.1384, 0.5815, 0.5516], ["Ca", 0.7695, 0.3502, 0.2279], ["O", 0.9843, 0.8112, 0.1637], ["Ca", 0.1042, 0.0812, 0.438], ["O", 0.8914, 0.0167, 0.862], ["O", 0.0493, 0.0353, 0.2571], ["Ca", 0.1518, 0.8416, 0.2658], ["Si", 0.6171, 0.6324, 0.1759], ["O", 0.1725, 0.1583, 0.0982], ["O", 0.6038, 0.4322, 0.3991], ["O", 0.1114, 0.3788, 0.711], ["O", 0.9676, 0.6253, 0.0618], ["O", 0.6861, 0.3496, 0.0598], ["Ca", 0.1886, 0.5571, 0.7339], ["O", 0.4023, 0.2162, 0.0227], ["O", 0.1566, 0.4097, 0.2631], ["O", 0.599, 0.1721, 0.9376], ["O", 0.8093, 0.1949, 0.9656], ["O", 0.3978, 0.9585, 0.4207], ["Si", 0.2985, 0.9066, 0.5015], ["Si", 0.646, 0.7619, 0.7959], ["Si", 0.3845, 0.3418, 0.9558], ["O", 0.1229, 0.7592, 0.9853], ["Si", 0.5314, 0.9708, 0.4297], ["O", 0.5546, 0.042, 0.5444], ["O", 0.9003, 0.8386, 0.7339], ["O", 0.4291, 0.5728, 0.4524], ["O", 0.2549, 0.8863, 0.1011], ["Si", 0.3263, 0.2779, 0.4457], ["O", 0.5858, 0.0344, 0.3268], ["Si", 0.0554, 0.1305, 0.1605], ["Ca", 0.6726, 0.5138, 0.9532], ["Si", 0.6672, 0.7681, 0.3606], ["O", 0.4676, 0.0066, 0.0125], ["O", 0.3287, 0.7873, 0.5478], ["O", 0.2126, 0.0506, 0.8103], ["O", 0.9298, 0.4487, 0.257], ["O", 0.9679, 0.0795, 0.0628], ["Si", 0.9823, 0.5097, 0.9885], ["Ca", 0.476, 0.6979, 0.5855], ["O", 0.8629, 0.4724, 0.9419], ["Si", 0.5473, 0.1753, 0.5602], ["O", 0.9903, 0.75, 0.5678], ["Si", 0.6905, 0.2911, 0.7099], ["O", 0.5611, 0.1557, 0.1554], ["O", 0.7645, 0.1537, 0.2546], ["O", 0.4851, 0.4295, 0.9523], ["O", 0.6966, 0.9747, 0.1437], ["Si", 0.3865, 0.7482, 0.8371], ["O", 0.6117, 0.7597, 0.2331], ["O", 0.693, 0.3397, 0.8382], ["O", 0.8778, 0.4898, 0.642], ["Si", 0.9086, 0.4537, 0.5165], ["Ca", 0.8686, 0.9534, 0.2269], ["O", 0.7137, 0.6491, 0.8227], ["O", 0.5699, 0.6525, 0.052], ["Ca", 0.3919, 0.557, 0.0762], ["O", 0.4188, 0.2227, 0.5404], ["O", 0.5209, 0.7796, 0.8539], ["O", 0.8048, 0.3881, 0.4531], ["O", 0.5162, 0.5614, 0.2444], ["O", 0.0708, 0.51, 0.8852], ["Si", 0.0039, 0.8651, 0.6406], ["Ca", 0.9578, 0.1242, 0.6944], ["Si", 0.2433, 0.7606, 0.0557], ["Ca", 0.5826, 0.8599, 0.0454], ["Ca", 0.8065, 0.6663, 0.6462], ["Ca", 0.2494, 0.5249, 0.3893], ["O", 0.9106, 0.8156, 0.9557], ["O", 0.6588, 0.3965, 0.6231], ["O", 0.256, 0.1821, 0.3844], ["Si", 0.9217, 0.1269, 0.944], ["Ca", 0.1464, 0.3262, 0.9312], ["O", 0.1849, 0.9171, 0.4318], ["O", 0.7339, 0.5705, 0.1881], ["Si", 0.8542, 0.8844, 0.8553], ["O", 0.3235, 0.865, 0.8041], ["O", 0.9298, 0.5769, 0.4578], ["O", 0.3651, 0.6484, 0.752], ["O", 0.2526, 0.6721, 0.1559], ["O", 0.0071, 0.2486, 0.2121], ["Ca", 0.2881, 0.28, 0.2044], ["Si", 0.676, 0.3659, 0.4911], ["O", 0.0377, 0.4122, 0.0712], ["O", 0.6408, 0.7689, 0.6623], ["O", 0.0024, 0.2059, 0.8703], ["Si", 0.0368, 0.3851, 0.209], ["O", 0.5859, 0.2037, 0.6882], ["O", 0.2912, 0.3951, 0.0423], ["Si", 0.9991, 0.7572, 0.0417], ["Si", 0.6579, 0.0818, 0.2194], ["O", 0.0853, 0.6882, 0.362], ["O", 0.7967, 0.7958, 0.3482], ["O", 0.3735, 0.365, 0.357], ["O", 0.6365, 0.2364, 0.4769], ["O", 0.636, 0.6438, 0.4176], ["O", 0.5888, 0.848, 0.4395]]}, "structure_after_r2scan": {"lattice_angstrom": [[11.808, -0.195, -0.11], [-0.195, 12.09, -0.038], [-0.11, -0.038, 11.946]], "sites_fractional": [["O", 0.2833, 0.9916, 0.6165], ["O", 0.8153, 0.2453, 0.68], ["O", 0.3391, 0.7254, 0.9606], ["O", 0.3263, 0.2829, 0.8654], ["Si", 0.1175, 0.3247, 0.5915], ["Si", 0.0472, 0.6513, 0.4831], ["Ca", 0.9022, 0.6358, 0.2577], ["Si", 0.5369, 0.556, 0.3786], ["O", 0.2436, 0.3509, 0.5375], ["O", 0.982, 0.9728, 0.582], ["O", 0.1067, 0.1914, 0.6021], ["Si", 0.5169, 0.1438, 0.0464], ["Si", 0.2359, 0.9387, 0.7354], ["O", 0.7208, 0.8685, 0.8524], ["Ca", 0.2908, 0.1856, 0.708], ["Si", 0.6986, 0.2657, 0.952], ["Ca", 0.9253, 0.3826, 0.7846], ["O", 0.0164, 0.3687, 0.5093], ["O", 0.1237, 0.8587, 0.7111], ["Ca", 0.2759, 0.0468, 0.0006], ["O", 0.1381, 0.5806, 0.5503], ["Ca", 0.7883, 0.3031, 0.2266], ["O", 0.993, 0.8109, 0.1639], ["Ca", 0.0989, 0.0759, 0.4397], ["O", 0.9003, 0.0111, 0.8532], ["O", 0.0423, 0.0487, 0.2569], ["Ca", 0.1643, 0.8297, 0.2667], ["Si", 0.611, 0.6446, 0.1721], ["O", 0.1644, 0.1676, 0.0982], ["O", 0.5988, 0.4426, 0.4076], ["O", 0.1183, 0.3774, 0.7153], ["O", 0.9736, 0.6288, 0.0578], ["O", 0.7163, 0.3452, 0.0561], ["Ca", 0.1857, 0.5636, 0.7315], ["O", 0.411, 0.2276, 0.0617], ["O", 0.1489, 0.4075, 0.2635], ["O", 0.5813, 0.1926, 0.9383], ["O", 0.7937, 0.172, 0.9484], ["O", 0.3943, 0.9488, 0.4205], ["Si", 0.293, 0.905, 0.5038], ["Si", 0.6453, 0.7594, 0.7996], ["Si", 0.3907, 0.3383, 0.9751], ["O", 0.123, 0.7696, 0.9797], ["Si", 0.5291, 0.9683, 0.4244], ["O", 0.5558, 0.0468, 0.5334], ["O", 0.9031, 0.8273, 0.7348], ["O", 0.4253, 0.5806, 0.4441], ["O", 0.2634, 0.892, 0.0989], ["Si", 0.3221, 0.2768, 0.4493], ["O", 0.5694, 0.0259, 0.3119], ["Si", 0.0454, 0.1366, 0.1569], ["Ca", 0.6839, 0.5181, 0.971], ["Si", 0.6682, 0.773, 0.3613], ["O", 0.4667, 0.0215, 0.0271], ["O", 0.3189, 0.788, 0.5517], ["O", 0.2166, 0.0453, 0.8129], ["O", 0.9206, 0.447, 0.2477], ["O", 0.9601, 0.08, 0.0578], ["Si", 0.989, 0.5168, 0.9824], ["Ca", 0.4686, 0.7003, 0.5838], ["O", 0.8697, 0.481, 0.9279], ["Si", 0.5442, 0.1766, 0.5541], ["O", 0.9901, 0.7448, 0.5656], ["Si", 0.693, 0.291, 0.7058], ["O", 0.6006, 0.1619, 0.1548], ["O", 0.7811, 0.1167, 0.2758], ["O", 0.4913, 0.4286, 0.968], ["O", 0.6967, 0.9621, 0.1422], ["Si", 0.3867, 0.7513, 0.835], ["O", 0.6019, 0.7651, 0.2378], ["O", 0.7001, 0.3383, 0.8339], ["O", 0.8832, 0.4895, 0.641], ["Si", 0.9106, 0.4516, 0.5159], ["Ca", 0.8729, 0.9439, 0.2284], ["O", 0.7114, 0.6508, 0.834], ["O", 0.5542, 0.663, 0.0517], ["Ca", 0.3849, 0.5632, 0.0735], ["O", 0.4139, 0.2196, 0.5418], ["O", 0.5218, 0.7836, 0.8559], ["O", 0.8037, 0.3847, 0.452], ["O", 0.5197, 0.562, 0.2417], ["O", 0.0826, 0.5172, 0.885], ["Si", 0.0039, 0.8582, 0.6406], ["Ca", 0.9511, 0.1201, 0.6888], ["Si", 0.2447, 0.769, 0.0507], ["Ca", 0.5632, 0.863, 0.0487], ["Ca", 0.8021, 0.6555, 0.6591], ["Ca", 0.2447, 0.5169, 0.3956], ["O", 0.9087, 0.8173, 0.9582], ["O", 0.6608, 0.3957, 0.6223], ["O", 0.2477, 0.1831, 0.3859], ["Si", 0.9166, 0.1226, 0.9366], ["Ca", 0.1484, 0.33, 0.9311], ["O", 0.1789, 0.9158, 0.4314], ["O", 0.7335, 0.5966, 0.166], ["Si", 0.8578, 0.8805, 0.8522], ["O", 0.3303, 0.8665, 0.7987], ["O", 0.9315, 0.5701, 0.4525], ["O", 0.3638, 0.6504, 0.7514], ["O", 0.2502, 0.6815, 0.1504], ["O", 0.9889, 0.2543, 0.1955], ["Ca", 0.2826, 0.2841, 0.21], ["Si", 0.6726, 0.3698, 0.4892], ["O", 0.0393, 0.4203, 0.0662], ["O", 0.6374, 0.7555, 0.6656], ["O", 0.9968, 0.208, 0.8691], ["Si", 0.0293, 0.3892, 0.201], ["O", 0.5864, 0.2029, 0.6824], ["O", 0.2912, 0.3962, 0.0478], ["Si", 0.0012, 0.7608, 0.0403], ["Si", 0.6664, 0.0642, 0.2224], ["O", 0.0872, 0.6852, 0.3613], ["O", 0.7992, 0.7983, 0.3447], ["O", 0.3713, 0.3644, 0.3631], ["O", 0.6277, 0.2427, 0.4687], ["O", 0.6373, 0.6503, 0.417], ["O", 0.5957, 0.8543, 0.4412]]}, "run_times": ["r²SCAN and HSE06 on the channel's crystal in our DFT code (4 atoms): 11 s on 16 vCPUs (Intel Xeon).", "melt, quench and vibrations of the glass with PET-MAD, 6 runs (117 atoms): 1,856 to 2,880 s each on 4 vCPUs (AMD EPYC).", "r²SCAN relaxation of the glass in our DFT code, 6 runs (117 atoms): 149 to 402 s each on 16 vCPUs (AMD EPYC).", "levels of the glass in our DFT code, once with HSE06 and twice with dielectric-dependent PBE0, 6 runs (117 atoms): 276 to 575 s each on 16 vCPUs (AMD EPYC).", "melt and quench of the insulator on the channel with PET-MAD, 10 runs (294 atoms): 819 to 5,974 s each on 16 vCPUs (AMD EPYC, Intel Xeon).", "r²SCAN relaxation of the stack in our DFT code, 10 runs (384 atoms): 336 to 819 s each on 16 vCPUs (AMD EPYC, Intel Xeon)."]}